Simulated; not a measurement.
{"formula": "LiAg2CuCl4", "space_group": "Pmn2_1", "property": "band gap", "method": {"name": "HSE06, without phonons or spin–orbit coupling, but for the values that name the coupling", "program": "dft", "known_error": "In our tests on 80 compounds of Cu or Ag, HSE06 missed the measured gap by 0.35 eV on average, and was usually too narrow."}, "notes": ["The remaining notes are on the crystal's structure and ground state.", "r²SCAN binds monovalent Cu in halides too weakly against divalent Cu and the metal, by 0.3 to 0.5 eV for each Cu atom in our tests against measurement. So it makes the real CuCl, CuBr and CuI unstable, and halides with less Cu too stable."], "values": {"band_gap_eV": 2.79, "gap_type": "direct", "valence_top_at": "Γ", "conduction_bottom_at": "Γ", "least_direct_gap_eV": 2.79, "band_gap_with_spin_orbit_eV": 2.74}, "structure": {"cell": {"a": 7.771, "b": 7.115, "c": 6.631}, "sites": [["Li", "2a", 0, 0.1642, 0], ["Ag", "4b", 0.247, 0.6775, 0.0155], ["Cu", "2a", 0, 0.8391, 0.4969], ["Cl", "2a", 0, 0.1334, 0.354], ["Cl", "2a", 0, 0.8662, 0.8465], ["Cl", "4b", 0.246, 0.673, 0.4038]], "relaxed_in": "r²SCAN", "starting_structure": "a calculated one from the Alexandria database"}, "ground_state": {"method": "r²SCAN", "program": "dft", "energy_above_hull_meV_per_atom": 39, "band_gap_eV": 1.35, "magnetic_order": "none"}, "notes_on_the_results": {"notes": ["The gap with spin–orbit coupling is HSE06's, less the 0.05 eV that the coupling takes from the gap in r²SCAN on this structure."]}, "run_times": {"this_property": ["HSE06 single point with band energies (16 atoms, 54 k-points, bands at 7 k-points): 95 s on 16 vCPUs (Intel Xeon).", "r²SCAN+SOC single point with band energies (16 atoms, 36 k-points, with a search for the band edges over many further k-points): 50 s on 16 vCPUs (AMD EPYC).", "Together these used 39 vCPU-minutes.", "Of these, the runs added for a study of the band edges with spin–orbit coupling (methods run: r²SCAN+SOC) used 13 vCPU-minutes.", "A calculation may also rest on runs that weren't added for it."]}}